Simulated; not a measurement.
{"formula": "La5As4N", "space_group": "I4", "property": "refractive index and optical absorption", "method": {"name": "r²SCAN+rVV10 by independent particles, moved to HSE06's gap, without excitons, local fields, phonons or spin–orbit coupling", "program": "dft", "known_error": "In our tests on 54 crystals with direct gaps over 1.2 eV, it missed the refractive index measured below the gap by 3% on average, while Abbe numbers were about a quarter too high, and absorption near the edge was often only half the measured."}, "notes": ["r²SCAN+rVV10 misplaces the f levels of La, so the transitions from or to them are unreliable.", "Coordinates of k are in the reciprocal axes of the conventional cell."], "caution": "Some of these results are doubtful; see the notes after them.", "values": {"refractive_index_at_long_wavelengths": 3.8, "electronic_permittivity": 14.4, "refractive_index_at_589_nm": 3.16, "refractive_index_at_589_nm_by_polarisation": {"across c": 3.07, "along c": 3.34}, "birefringence_at_long_wavelengths": 0.311, "birefringence_at_589_nm": 0.279, "abbe_number": null, "onset_of_direct_absorption_at_1_per_μm_eV": 0.56, "onset_above_band_gap_eV": 0.32, "onset_of_direct_absorption_at_10_per_μm_eV": 1.1, "direct_absorption_at_589_nm_per_μm": 32, "efficiency_of_an_ideal_solar_cell_0.5_μm_thick_by_direct_absorption_percent": 2.3}, "structure": {"cell": {"a": 9.461, "c": 6.138}, "sites": [["La", "2a", 0, 0, 0], ["La", "8c", 0.0923, 0.2788, 0.4454], ["As", "8c", 0.0946, 0.3019, 0.9398], ["N", "2a", 0, 0, 0.3797]], "relaxed_in": "r²SCAN+rVV10", "starting_structure": "a calculated one from the Alexandria database"}, "ground_state": {"method": "r²SCAN+rVV10", "program": "dft", "energy_above_hull_meV_per_atom": 102, "magnetic_order": "none"}, "notes_on_the_results": {"notes": ["Every transition is moved up by 0.16 eV, which makes the least direct gap 0.55 eV, as in HSE06. The band gap in HSE06 is 0.24 eV, and without phonons nothing is absorbed between the two.", "The transition across r²SCAN+rVV10's least direct gap, at the zone-boundary point k = (1, 0, 0), is allowed: its Kane energy 2|p|²/m is 2.00 eV, as a mean over polarisations (3.0 across c and 0.00 along c). That is summed over the 2 transitions within about 0.03 eV of the lowest.", "Some polarisation reaches 1 per μm at 0.55 eV, and at 0.97 eV all of them do, a spread of 0.42 eV. By axis, it is first reached at 0.55 eV across c and 0.97 eV along c.", "Up to 8 eV, the mean ε₂, smoothed by 0.1 eV, has peaks of 10 at 1.7 eV, 9.8 at 3.6 eV and 8.8 at 6.3 eV.", "Light of 589 nm lies above the direct gap, so the index there is the real part of a complex one, which we haven't tested and which can change fast with the wavelength. The mean index doesn't rise from 656 nm to 486, where it is 3.38 and 2.97, so it has no Abbe number.", "Sunlight (AM1.5G) offers 69.0 mA/cm² above the band gap of 0.24 eV, of which a film 500 nm thick on a mirror, with no reflection at its front, absorbs 63.8 by direct transitions. With only the radiative loss of a perfect absorber with that gap, a film's efficiency would be 2.3%.", "Spin–orbit coupling, which is left out, narrows the least direct gap by 0.15 eV, and may move the onsets by as much. A solar cell's efficiency could be far from this one.", "The onsets share the error of HSE06's gap. In our tests on 27 semiconductors to which it gave under 1 eV, HSE06 missed the measured gap by 0.2 eV on average.", "The remaining notes are on the crystal's structure and ground state.", "In r²SCAN+rVV10, a gap as narrow as this crystal's is often half the real one, or less."]}, "run_times": {"this_property": ["HSE06 single point with band energies, 2 runs (10 atoms, 81 k-points, bands at 3 k-points): 49 to 62 s each on 16 vCPUs.", "r²SCAN+rVV10 single point with independent-particle optics (10 atoms, 160 k-points, 80-point k-mesh for the optics, 170 bands, k·p interpolation between the k-points): 2.6 min on 4 vCPUs (Intel Xeon).", "r²SCAN+rVV10 single point with independent-particle optics (10 atoms, 160 k-points, 1 k-point for the optics, 74 empty bands): 1.9 min on 4 vCPUs (Intel Xeon).", "Together these used 47 vCPU-minutes."]}}